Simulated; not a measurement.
{"material": "amorphous Si₅₈Al₃₃Sr₉ oxynitride with 27% N", "nominal_atomic_percent": {"Al": 13.01, "N": 16.36, "O": 44.23, "Si": 22.86, "Sr": 3.55}, "how_its_cells_were_made": "The learned potential PET-MAD-S 1.6 cooled 6 melts of about 102 atoms (starting temperature 3800 to 4400 K) at 84 to 97 K/ps, with its pressure corrected to DFT's, to 45% of their starting temperature, and then to 300 K in a few ps. VASP, in r²SCAN+rVV10 without spin, then relaxed each glass's atoms and volume at 0 K. Springs kept the hot anions from pairing. So fast a quench leaves more disorder than a real glass has, and the composition may really crystallise or unmix.", "cell": "Number 1 of 6. One cell's values scatter about the glass's.", "atoms_in_the_cell": {"Al": 13, "N": 17, "O": 46, "Si": 24, "Sr": 4}, "structure": {"method": "A learned potential's quench, last relaxed in r²SCAN+rVV10 by our DFT code.", "cubic_cell_side_angstrom": 10.9, "positions_angstrom": {"Al": [[0.79, 1.98, 4.7], [5.63, 7.59, 3.75], [9.88, 0.33, 3.5], [0.01, 8.99, 8.95], [0.45, 3.32, 1.91], [6.98, 5.21, 10.81], [4.69, 3.87, 1.3], [1.95, 6.25, 2.23], [4.97, 6.64, 6.82], [5.68, 4.58, 4.91], [6.12, 3.64, 7.99], [10.71, 5.6, 7.82], [4.67, 0.78, 0.93]], "N": [[3.36, 6.86, 7.71], [2.15, 2.04, 9.19], [6.49, 5.97, 3.99], [6.19, 2.8, 4.39], [0.38, 10.79, 9.41], [8.61, 0.42, 10.4], [4.02, 8.08, 10.34], [7.1, 10.22, 8.39], [2.03, 8.79, 5.92], [5.5, 4.89, 6.71], [1.41, 3.74, 0.29], [9.87, 8.67, 10.54], [3.39, 10.35, 1.01], [5.44, 10.83, 10.43], [3.59, 5.51, 1.14], [9.7, 3.84, 1.5], [4.62, 7.97, 2.22]], "O": [[8.89, 7.29, 4.56], [8.7, 6.33, 2.32], [9.3, 9.74, 4.31], [2.85, 9.4, 3.58], [6.09, 6.61, 0.34], [6.72, 8.85, 4.34], [9.76, 10.41, 1.86], [0.96, 6.32, 6.72], [1.94, 6.9, 3.9], [0.24, 1.82, 3.01], [4.31, 7.6, 5.08], [1.84, 0.3, 7.1], [5.74, 1.21, 2.2], [6.99, 2.08, 8.17], [4.37, 0.72, 4.47], [9.27, 0.85, 7.79], [1.98, 6.3, 10.08], [4.56, 2.6, 8.18], [0.77, 4.3, 8.56], [3.18, 10.39, 9.1], [8.49, 1.39, 3.78], [8.23, 8.73, 6.55], [5.81, 8.1, 7.28], [6.38, 4.06, 1.14], [10.84, 3.19, 5.59], [10.34, 2.38, 9.74], [0.43, 0.22, 4.99], [8.99, 4.71, 4.36], [4.0, 2.93, 2.75], [7.49, 9.42, 0.44], [6.71, 4.51, 9.33], [1.66, 8.28, 8.64], [8.8, 5.95, 10.8], [7.17, 0.61, 5.98], [3.49, 4.33, 9.59], [3.88, 4.77, 4.51], [2.03, 7.98, 1.57], [0.25, 6.17, 1.56], [8.29, 2.87, 6.0], [2.39, 2.67, 4.84], [10.76, 9.35, 7.18], [4.27, 2.42, 0.16], [9.38, 4.98, 6.98], [10.26, 6.99, 8.78], [7.75, 7.63, 9.0], [1.71, 4.35, 2.89]], "Si": [[0.86, 3.13, 9.68], [7.52, 1.91, 4.97], [9.08, 7.31, 9.86], [4.04, 9.82, 10.39], [2.52, 4.95, 10.77], [9.69, 5.45, 1.35], [1.9, 7.55, 7.1], [9.44, 3.97, 5.75], [8.16, 6.0, 3.85], [0.91, 10.13, 6.25], [1.85, 0.42, 8.76], [2.93, 3.74, 3.78], [9.07, 9.93, 0.47], [8.22, 8.74, 4.94], [3.7, 2.7, 9.51], [7.65, 0.78, 7.57], [4.66, 7.05, 0.8], [5.1, 1.78, 3.59], [2.8, 8.1, 4.56], [7.24, 8.61, 7.8], [9.89, 0.89, 9.3], [7.04, 10.47, 10.1], [2.92, 7.35, 9.29], [3.22, 9.01, 2.03]], "Sr": [[4.69, 10.36, 6.36], [10.63, 8.18, 2.82], [7.96, 2.23, 1.45], [2.82, 4.21, 6.94]]}}, "density": {"method": "The volume that VASP's r²SCAN+rVV10 gave after the learned potential's quench.", "known_error": "It was 4% from the measured density (root mean square) in 45 oxide glasses and dense films.", "g_per_cm3": 3.01}, "thermal_conductivity": {"method": "Calculated by the harmonic theory of Allen and Feldman, in r²SCAN+rVV10 without spin, by our plane-wave PAW DFT code. That relaxed the cell's atoms again at its volume, to 0.003 eV/Å, and found its force constants by perturbation theory, at 500 eV and Γ. They were interpolated to 4×4×4 wavevectors, with the long-ranged forces of the Born charges. A mode's diffusivity sums its couplings to the others by the heat flux, and we gave that sum's delta function a Gaussian's standard deviation of 1.5 meV, which is four spacings of the lower half of the modes. The modes have Bose–Einstein statistics, and the structure is frozen at every temperature. Anharmonicity, the long free paths of sound waves, any electrons' heat and a film's interfaces are left out.", "known_error": "It usually reads low, and it failed its check on films. For about 55 bulk oxide glasses at room temperature, it gave a median 0.8 of the measured value, and 0.65 to 1.1 for eight in ten. About a quarter of those were measured as diffusivities, which we multiplied by our own heat capacities. For 19 oxide and nitride films the median was 0.8 too, but that range was 0.5 to 1.6, and it predicted the changes between one laboratory's films no better than assuming none. In–Zn and In–Ga–Zn oxides read 0.45 to 0.75, and no oxide of Hf or Zr could be checked. Other temperatures are nearly unchecked, and the cold values can be much lower still, as Si₃N₄'s was at 100 K.", "at_300_k_w_per_m_k": 1.02, "along_x_y_and_z_at_300_k_w_per_m_k": [0.959, 1.09, 1.0], "by_temperature_w_per_m_k": {"100 K": 0.438, "150 K": 0.658, "200 K": 0.817, "250 K": 0.932, "300 K": 1.02, "400 K": 1.13, "500 K": 1.2, "600 K": 1.25}}, "dielectric_response": {"method": "Perturbation theory in r²SCAN+rVV10 by our DFT code, on a shifted 2×2×2 mesh, with the ions' part from the harmonic modes at Γ. One soft mode can dominate that part in a cell.", "known_error": "These weren't themselves checked against measurements. In 356 oxide cells both constants were a median 2% above those of a method in VASP, whose static constant erred by about 25% against measured oxides. That one was 1.6 to 1.8 times too high for five of nine films with much La or Zr, and only 0.4 to 0.6 of the four highest measured constants, those of Nb₂O₅, SrTa₂O₆, LaLuO₃ and a bismuth borate.", "electronic_dielectric_constant": 2.92, "static_dielectric_constant": 11.9, "mean_born_charges_e": {"Al": 2.76, "N": -2.14, "O": -1.82, "Si": 3.09, "Sr": 2.5}}, "run_times": ["r²SCAN+rVV10 relaxation, perturbation theory with a field and Allen–Feldman sums in our DFT code (104 atoms): 413 s on 16 vCPUs (AMD EPYC)."]}